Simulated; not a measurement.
{"material": "amorphous SiO₂/largely crystalline HfO₂ with an oxide layer of B, at 10.9×10¹⁴ cations/cm²", "family": "thinner and thicker dipole layers between amorphous silica and largely crystalline hafnia", "design": {"dopant": "B", "codopant": null, "share": 50, "cations": 12}, "added_cations_1e14_per_cm2": {"B": 10.88}, "method": "Learned potentials made this structure. NEP89 quenched the two films, and PET-MAD relaxed them, and then, with every mass set to 25 u, melted the middle of the stack at 5000 K, held it at 3200 K for 4.5 ps, cooled it to 1400 K in 9 ps and then to 100 K, and relaxed it. r²SCAN at 500 eV (PAW, Γ point, dipole correction) then relaxed it for up to 12 steps, towards 0.12 eV/Å. Atoms tagged 0 stayed where the potentials put them, and those tagged 2 moved as one body. The undoped stacks' and crystalline oxides' values were calculated beforehand in the DFT code, with the same PAW files. A threshold shift is the vacuum step of a blank, which is the same stack with a layer of HfO₂, less this stack's. The blank's layer has as many cations as this one. What HSE06 adds to the blank is taken from a blank with eight. No cell was tested for whether bonds still join the silica to the hafnia.", "check_against_measurements": "At this dose the method failed its check. With La, Al and Y, mean shifts from the blank were 0.37 V off, where predicting no shift gives 0.29, though the three came out in the measured order. From the stack with no layer, which wasn't the check's zero, they were 0.20 V off. The measured values were interpolated or scaled from other doses, and the other elements and quantities are unchecked at this one. No measured shift was compared for B.", "limits": "There is no silicon channel, gate metal or fixed charge, and the layer was put at the interface by hand. The potentials have no explicit long-range electrostatics. PET-MAD's energies favour large dipoles more than r²SCAN's do, so it probably exaggerates differences between layers. The slab's free faces can set its gap. The melt's height is fixed by an assumed volume for each oxide, which the added thickness mostly repeats.", "note": "This is one small glass. Its step scatters from glass to glass by 0.6 to 1.2 V, depending on the layer, so only the mean of many is a prediction. A state's shares are as the DFT code divides it among the atoms, and another division would give other shares.", "zero_of_the_shifts": "The blank only adds HfO₂ to HfO₂, which should shift nothing, yet its vacuum step lies 0.41 ± 0.05 V from that of the stack with no layer, for an unknown cause. So the zero of these shifts is unsure by about that much, and those from the blank were mostly more negative than the measured ones. This layer's mean shift is negative from the blank and positive from the stack with no layer, so the calculation doesn't show which way it moves a threshold.", "threshold_shift_of_all_cells_V": {"mean": -0.184, "standard_error": 0.105, "cells": 127, "mean_from_the_stack_with_no_layer": 0.22}, "r2SCAN": {"vacuum_step_hafnia_less_silica_eV": -1.79, "slab_gap_eV": 4.149, "highest_filled_state_shares": {"O": 0.95, "Si": 0.0, "Hf": 0.04, "B": 0.0}, "lowest_empty_state_shares": {"O": 0.43, "Si": 0.0, "Hf": 0.53, "B": 0.04}, "threshold_shift_V": -0.141, "largest_force_left_eV_per_angstrom": 0.79, "dopants": {"B": {"effective_coordination_number": 3.06, "oxygen_bond_angstrom": 1.379, "share_of_its_oxygens_on_Si": 0.22, "share_of_its_oxygens_on_Hf": 0.41}}, "Si_O_Si_bridges": 44, "oxygens_on_one_Si": 8, "O_O_bonds": 0}, "structure_from_the_learned_potentials": {"cell_angstrom": [10.5, 10.5, 30.0], "elements": "O O O Si O Si O Si O O O Si Si O Si O Si O O Si O O O Si Si O O O Si Si O Si O Si O Si O Si O Si O O Si O Si O O O O Si O O O O O O O O O O Si O Si O Si O O O O O Si O O O O O Hf O Hf Hf Hf Hf O O O O Hf O O Hf O O Hf O O Hf O O Hf O O O Hf O O O O Hf O Hf Hf O O O Hf O Hf O Hf O Hf O O Hf O O O O O O O O O O Hf Hf O Hf O Hf O O Hf O O O O B B B O O O O O B O B B O B O O B O B O O B O B O B O", "tags": "000101100101110000010110110111000110101010011011010010101100001101010001111121112211212122222212221121112121221222111212111222212112112122122112111111111111111111111111111111", "positions_angstrom": [[5.747, 2.725, 7.835], [1.735, 3.892, 5.866], [0.318, 4.396, 8.012], [6.173, 3.208, 9.366], [6.294, 5.914, 7.695], [4.904, 4.987, 11.519], [1.791, 3.892, 10.161], [0.259, 4.372, 6.385], [9.318, 0.576, 5.604], [6.566, 2.084, 10.475], [5.131, 6.697, 5.599], [0.036, 9.981, 11.101], [0.68, 4.885, 9.497], [8.844, 2.641, 11.754], [8.843, 1.992, 6.264], [10.344, 5.91, 5.982], [7.461, 5.685, 8.797], [9.013, 8.357, 6.244], [1.593, 8.544, 7.968], [8.061, 9.39, 12.692], [6.5, 4.325, 5.644], [5.589, 8.808, 10.064], [8.261, 9.378, 14.335], [5.953, 2.95, 6.246], [1.565, 7.953, 9.46], [1.347, 0.163, 11.693], [3.918, 0.04, 8.831], [9.858, 4.805, 10.451], [9.617, 4.073, 11.898], [4.22, 8.942, 9.198], [9.634, 3.344, 5.775], [9.035, 6.769, 6.446], [1.346, 0.962, 8.637], [2.112, 3.661, 11.743], [0.185, 8.267, 15.23], [6.416, 5.857, 6.065], [0.388, 8.675, 10.245], [2.049, 9.017, 6.486], [7.486, 0.24, 12.04], [10.226, 0.905, 8.668], [7.204, 6.613, 10.087], [4.352, 7.884, 7.938], [3.193, 3.701, 6.594], [1.317, 6.368, 9.459], [6.213, 7.576, 10.936], [0.735, 9.336, 5.628], [2.992, 8.379, 10.102], [4.97, 6.614, 11.374], [9.304, 1.963, 7.834], [9.708, 9.542, 15.241], [8.743, 6.346, 8.019], [9.842, 10.011, 7.941], [0.66, 3.948, 12.485], [4.4, 3.028, 5.681], [9.601, 9.341, 12.237], [3.531, 5.275, 7.075], [5.066, 4.182, 10.086], [3.43, 4.578, 12.112], [7.236, 1.981, 5.929], [2.794, 10.474, 6.593], [9.833, 9.723, 6.341], [7.792, 6.409, 5.491], [7.422, 1.849, 11.86], [6.762, 2.261, 13.298], [3.943, 6.858, 6.701], [9.8, 0.637, 10.205], [7.516, 4.09, 9.114], [5.432, 6.054, 17.377], [2.828, 7.73, 5.888], [3.059, 2.506, 7.716], [2.815, 0.906, 7.946], [9.001, 9.732, 16.691], [6.99, 3.153, 18.302], [3.798, 2.606, 18.806], [7.034, 5.381, 14.498], [2.15, 7.794, 20.831], [0.401, 5.539, 24.079], [7.476, 6.715, 16.391], [5.312, 3.913, 19.064], [0.313, 0.545, 20.509], [2.152, 8.204, 22.974], [7.4, 5.54, 24.079], [0.363, 2.763, 15.421], [2.471, 2.74, 20.949], [7.402, 6.792, 22.495], [5.64, 2.738, 20.708], [9.15, 8.203, 22.977], [5.862, 8.018, 20.896], [7.399, 4.068, 22.691], [5.648, 2.952, 22.981], [0.4, 9.318, 22.691], [9.149, 4.392, 24.506], [7.402, 0.288, 24.085], [7.398, 1.541, 22.503], [8.868, 0.267, 20.621], [0.401, 0.287, 24.085], [5.655, 9.64, 24.506], [2.151, 4.39, 24.508], [1.919, 3.515, 19.122], [0.627, 1.981, 19.246], [7.403, 9.321, 22.688], [5.719, 0.164, 20.666], [7.383, 6.65, 20.46], [6.93, 0.191, 18.448], [5.646, 1.584, 24.457], [9.141, 5.388, 20.263], [2.149, 6.832, 24.446], [0.276, 7.029, 20.224], [5.65, 6.835, 24.449], [3.899, 5.54, 24.077], [7.107, 10.113, 16.56], [3.897, 4.066, 22.689], [9.148, 9.639, 24.509], [9.152, 1.582, 24.457], [2.383, 9.108, 19.058], [2.326, 0.016, 20.622], [5.628, 9.136, 19.202], [2.148, 1.58, 24.46], [1.193, 6.931, 16.378], [5.648, 4.394, 24.503], [3.914, 1.252, 20.403], [3.96, 7.754, 19.087], [4.019, 10.321, 18.809], [2.148, 2.949, 22.984], [0.4, 6.791, 22.494], [3.901, 6.792, 22.494], [2.153, 9.638, 24.504], [5.939, 8.535, 17.012], [9.153, 6.833, 24.451], [8.776, 3.033, 20.648], [3.661, 5.147, 18.53], [0.4, 1.54, 22.502], [0.76, 7.006, 18.272], [1.544, 3.787, 17.225], [9.148, 2.952, 22.983], [3.578, 6.313, 20.42], [3.898, 1.541, 22.502], [5.653, 8.204, 22.975], [9.02, 7.834, 20.858], [3.903, 0.287, 24.084], [3.905, 9.32, 22.69], [5.59, 5.43, 20.349], [7.337, 1.337, 20.253], [0.4, 4.067, 22.692], [8.611, 4.956, 12.811], [4.846, 1.021, 13.793], [1.76, 5.33, 20.226], [3.765, 0.419, 14.349], [7.488, 5.499, 15.777], [4.052, 6.013, 17.431], [6.995, 7.4, 18.672], [6.602, 1.105, 15.391], [1.734, 0.976, 16.241], [3.155, 6.51, 16.576], [7.089, 8.188, 12.179], [6.472, 7.155, 17.296], [3.713, 10.371, 15.607], [0.649, 1.424, 15.531], [2.5, 10.328, 16.289], [2.648, 0.273, 13.581], [0.823, 3.911, 16.09], [2.134, 9.242, 17.035], [2.553, 2.157, 12.126], [9.054, 4.074, 19.821], [9.174, 3.96, 18.427], [8.04, 3.83, 17.673], [7.884, 4.344, 16.436], [0.425, 9.201, 19.609], [2.185, 0.889, 12.457], [10.36, 0.498, 14.856], [7.298, 4.973, 13.235], [6.245, 4.67, 12.392], [6.082, 1.469, 14.194], [0.554, 5.195, 15.659]]}, "structure_after_r2SCAN": {"cell_angstrom": [10.5, 10.5, 30.0], "elements": "O O O Si O Si O Si O O O Si Si O Si O Si O O Si O O O Si Si O O O Si Si O Si O Si O Si O Si O Si O O Si O Si O O O O Si O O O O O O O O O O Si O Si O Si O O O O O Si O O O O O Hf O Hf Hf Hf Hf O O O O Hf O O Hf O O Hf O O Hf O O Hf O O O Hf O O O O Hf O Hf Hf O O O Hf O Hf O Hf O Hf O O Hf O O O O O O O O O O Hf Hf O Hf O Hf O O Hf O O O O B B B O O O O O B O B B O B O O B O B O O B O B O B O", "tags": "000101100101110000010110110111000110101010011011010010101100001101010001111121112211212122222212221121112121221222111212111222212112112122122112111111111111111111111111111111", "positions_angstrom": [[5.747, 2.725, 7.835], [1.735, 3.892, 5.866], [0.318, 4.396, 8.012], [6.141, 3.245, 9.342], [6.294, 5.914, 7.695], [4.848, 4.983, 11.451], [1.76, 3.926, 10.137], [0.259, 4.372, 6.385], [9.318, 0.576, 5.604], [6.48, 2.132, 10.464], [5.131, 6.697, 5.599], [-0.032, 9.956, 11.114], [0.645, 4.909, 9.488], [8.774, 2.654, 11.751], [8.843, 1.992, 6.264], [10.344, 5.91, 5.982], [7.461, 5.685, 8.797], [9.013, 8.357, 6.244], [1.593, 8.544, 7.968], [7.918, 9.45, 12.647], [6.5, 4.325, 5.644], [5.559, 8.806, 10.045], [7.958, 9.541, 14.287], [5.953, 2.95, 6.246], [1.528, 7.969, 9.463], [1.308, 0.028, 11.757], [3.918, 0.04, 8.831], [9.821, 4.808, 10.433], [9.559, 4.082, 11.878], [4.191, 8.943, 9.189], [9.634, 3.344, 5.775], [9.035, 6.769, 6.446], [1.346, 0.962, 8.637], [2.057, 3.653, 11.704], [-0.211, 8.51, 15.224], [6.416, 5.857, 6.065], [0.326, 8.654, 10.252], [2.049, 9.017, 6.486], [7.363, 0.278, 11.943], [10.226, 0.905, 8.668], [7.176, 6.611, 10.085], [4.352, 7.884, 7.938], [3.193, 3.701, 6.594], [1.276, 6.388, 9.456], [6.162, 7.572, 10.911], [0.735, 9.336, 5.628], [2.958, 8.388, 10.099], [4.916, 6.61, 11.349], [9.304, 1.963, 7.834], [9.302, 9.774, 15.296], [8.743, 6.346, 8.019], [9.842, 10.011, 7.941], [0.608, 3.94, 12.472], [4.4, 3.028, 5.681], [9.474, 9.389, 12.241], [3.531, 5.275, 7.075], [5.004, 4.23, 9.997], [3.402, 4.53, 12.089], [7.236, 1.981, 5.929], [2.794, 10.474, 6.593], [9.833, 9.723, 6.341], [7.792, 6.409, 5.491], [7.332, 1.887, 11.837], [6.662, 2.292, 13.262], [3.943, 6.858, 6.701], [9.806, 0.648, 10.21], [7.516, 4.09, 9.114], [4.664, 6.354, 17.2], [2.828, 7.73, 5.888], [3.059, 2.506, 7.716], [2.815, 0.906, 7.946], [8.526, 9.859, 16.713], [6.167, 3.348, 18.189], [2.961, 2.971, 18.616], [6.875, 5.739, 14.227], [1.339, 8.181, 20.645], [-0.446, 5.923, 23.874], [6.718, 7.015, 16.18], [4.502, 4.252, 18.875], [-0.472, 1.001, 20.282], [1.305, 8.587, 22.77], [6.553, 5.924, 23.874], [-0.598, 3.104, 15.444], [1.559, 3.078, 20.737], [6.555, 7.176, 22.291], [4.786, 3.106, 20.525], [8.303, 8.587, 22.773], [5.004, 8.366, 20.672], [6.552, 4.452, 22.487], [4.8, 3.336, 22.776], [-0.447, 9.702, 22.487], [8.302, 4.776, 24.302], [6.555, 0.671, 23.88], [6.551, 1.925, 22.299], [8.091, 0.71, 20.474], [-0.446, 0.67, 23.881], [4.808, 10.024, 24.302], [1.303, 4.773, 24.304], [1.122, 3.916, 18.915], [-0.194, 2.394, 18.934], [6.556, 9.704, 22.483], [4.923, 0.538, 20.461], [6.568, 7.008, 20.273], [6.265, 0.403, 18.311], [4.798, 1.968, 24.253], [8.36, 5.782, 20.063], [1.302, 7.216, 24.242], [-0.532, 7.469, 20.046], [4.803, 7.218, 24.244], [3.052, 5.923, 23.872], [6.634, 10.229, 16.5], [3.05, 4.45, 22.484], [8.301, 10.022, 24.305], [8.305, 1.966, 24.253], [1.525, 9.491, 18.795], [1.497, 0.386, 20.402], [4.804, 9.492, 18.987], [1.301, 1.963, 24.255], [0.428, 6.934, 16.251], [4.801, 4.778, 24.298], [3.092, 1.602, 20.212], [3.119, 8.116, 18.816], [3.239, 10.678, 18.677], [1.301, 3.333, 22.779], [-0.447, 7.175, 22.289], [3.054, 7.176, 22.289], [1.306, 10.021, 24.3], [5.211, 8.819, 16.808], [8.306, 7.216, 24.246], [7.961, 3.437, 20.456], [2.857, 5.491, 18.324], [-0.447, 1.923, 22.297], [0.179, 7.524, 18.12], [0.529, 4.549, 17.081], [8.301, 3.335, 22.778], [2.772, 6.723, 20.2], [3.05, 1.924, 22.297], [4.806, 8.587, 22.77], [8.178, 8.221, 20.661], [3.056, 0.67, 23.88], [3.058, 9.703, 22.486], [4.775, 5.779, 20.14], [6.528, 1.696, 20.048], [-0.447, 4.45, 22.487], [8.553, 4.996, 12.755], [4.534, 1.47, 13.877], [0.971, 5.709, 20.032], [3.453, 0.93, 14.503], [6.867, 5.801, 15.577], [3.289, 6.321, 17.227], [6.25, 7.679, 18.464], [6.355, 1.292, 15.39], [1.209, 1.771, 16.055], [2.417, 6.762, 16.31], [7.004, 8.203, 12.154], [5.712, 7.436, 17.107], [3.305, 11.23, 15.848], [-0.023, 1.872, 15.518], [1.972, 11.142, 16.281], [2.412, 0.506, 13.709], [-0.259, 4.339, 15.966], [1.418, 10.092, 16.905], [2.416, 2.113, 11.959], [8.223, 4.476, 19.624], [8.27, 4.378, 18.227], [7.14, 4.1, 17.514], [6.887, 4.599, 16.29], [-0.414, 9.614, 19.45], [2.045, 0.904, 12.462], [9.869, 0.765, 14.955], [7.227, 5.09, 13.092], [6.226, 4.631, 12.253], [5.859, 1.693, 14.195], [-0.686, 5.51, 15.372]]}, "run_times": ["melt and quench of 2 cells with the learned potential PET-MAD, 64 runs (174 atoms): 2,327 to 4,877 s each on 4 vCPUs (AMD EPYC, Intel Xeon).", "r²SCAN relaxation, 128 runs (174 atoms): 106 to 581 s each on 16 vCPUs (AMD EPYC, Intel Xeon).", "HSE06 single point, 4 runs (174 atoms): 406 to 969 s each on 16 vCPUs (AMD EPYC, Intel Xeon)."]}